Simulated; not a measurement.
{"formula": "Pt7InAs2", "space_group": "I4/mmm", "property": "electric field gradients and quadrupole couplings", "method": {"name": "r²SCAN", "program": "our DFT code", "known_error": "In our tests on 74 crystals, 83 quadrupole couplings of various elements lay typically 10% from the measured ones, and within 25% four times in five, though small ones can be far off."}, "notes": ["The gradients are for atoms at rest. Vzz is the tensor's principal value of largest size. A coupling is the size of eQVzz/h, for the isotope's tabulated quadrupole moment Q (Stone, IAEA, INDC(NDS)-0833, 2021). A site's number counts its element's sites in the structure's order.", "Spin–orbit coupling is left out, which can move the gradients at and beside Pt and In. In our tests it moved some heavy elements' by next to nothing, and Bi's in Bi₂Se₃ by over half."], "caution": "Some of these results are doubtful; see the notes after them.", "structure": {"cell": {"a": 3.969, "c": 21.147}, "sites": [["Pt", "2a", 0, 0, 0], ["Pt", "4d", 0, 0.5, 0.25], ["Pt", "8g", 0, 0.5, 0.0979], ["In", "2b", 0, 0, 0.5], ["As", "4e", 0, 0, 0.1714]], "relaxed_in": "r²SCAN", "starting_structure": "a calculated one from the Alexandria database"}, "values": {"sites": {"Pt1": {"Vzz_1e21_V_per_m2": null}, "Pt2": {"Vzz_1e21_V_per_m2": null}, "Pt3": {"Vzz_1e21_V_per_m2": null}, "In": {"Vzz_1e21_V_per_m2": 0.45, "asymmetry": 0.0, "isotope": "115In", "quadrupole_coupling_size_MHz": 8.47, "highest_NQR_line_MHz": 1.41}, "As": {"Vzz_1e21_V_per_m2": 0.31, "asymmetry": 0.0, "Vzz_axis": "along c", "isotope": "75As", "quadrupole_coupling_size_MHz": 2.33, "highest_NQR_line_MHz": 1.16}}}, "ground_state": {"method": "r²SCAN", "program": "our DFT code", "energy_above_hull_meV_per_atom": 57, "magnetic_order": "none"}, "repeats": [{"of": "a calculation of field gradients", "report": ["Where the record gives no value, any figure that this repeat has for it isn't a value either.", "Electric field gradients at As, by VASP in r²SCAN, for the crystal at rest. Vzz is the tensor's principal value of largest size, in 10²¹ V/m², and η its asymmetry. C_Q is the size of eQVzz/h, for ⁷⁵As, which has spin 3/2 and Q = +311 mb. Every atom is held where it was in our DFT code's calculation of the field gradients.", "As: Vzz = +0.167 along c and η = 0, so ⁷⁵As has C_Q = 1.25 MHz and its NQR line at 0.627 MHz. A coarser mesh of k-points changes it by 13%.", "Vzz at other sites: Pt1 −10.9, Pt2 +14.7, Pt3 +14.1, In +0.74. Vzz at Pt is unsure, since it's what is left of large parts that cancel, on which our codes have disagreed.", "Spin–orbit coupling is left out, which can move the gradients at and beside Pt and In.", "In our tests in r²SCAN, gradients of under 10²¹ V/m² differed between the two codes by 0.09 × 10²¹ or more at one site in ten.", "The number of sites follows from the structure, which the repeat holds, so it isn't checked."]}], "notes_on_the_results": {"notes": ["In 10²¹ V/m², Vzz comes out as −8.2 (asymmetry 0.00) at Pt1, +9.83 (asymmetry 0.00) at Pt2 and +10.6 (asymmetry 0.15) at Pt3. That isn't given as a value, since it's what is left of large parts that cancel, on which our codes have disagreed.", "At As, a coarser mesh of k-points changes the gradient by 7%.", "By Löwdin's projections, As's p orbital along the axis of Vzz holds 1.18 electrons, and the two across it 1.16 each on average. These counts move charge from anions to cations, so they compare only between sites with like neighbours, and to about 0.03 electron. In our tests an imbalance of under 0.2 electron followed the gradient poorly.", "At In, a coarser mesh of k-points may change the gradient by up to a quarter, or by 0.04 × 10²¹ V/m² where it is small."]}, "run_times": {"this_property": ["Our DFT code, r²SCAN single point with electric field gradients (10 atoms, 2,700 k-points): 19 s on 16 vCPUs (AMD EPYC).", "Our DFT code, r²SCAN single point with electric field gradients (10 atoms, 1,152 k-points): 32 s on 4 vCPUs (AMD EPYC).", "Our DFT code, r²SCAN single point (10 atoms, 675 k-points): 30 s on 4 vCPUs (AMD EPYC).", "Together these used 9.2 vCPU-minutes."]}}